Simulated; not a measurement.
{"formula": "Y6PN2S3", "space_group": "C2/m", "property": "orbital make-up of the electronic states", "method": {"name": "r²SCAN, with Löwdin's projections of the states", "program": "our DFT code", "known_error": "In our tests on 61 crystals, our DFT code and VASP agreed within 0.05 eV on a centre and 1 point on a share nine times in ten, but another choice of orbitals often changes a share by 10 to 60% of itself, and typically moves a centre by 0.1 eV, or by 0.3 for an early metal's d and 0.7 for a metal's p."}, "notes": ["Our DFT code projects the states on free atoms' orbitals, made orthogonal by Löwdin's method, and our own script averages over energy, so counts and shares are approximate.", "A shell's centre is the mean energy of the middle 80% of its filled states, over all its element's atoms, and its marks are the means around their 10% and 90% points. Its count includes its share of the bonds, so a formally empty shell has one too.", "What a shell has below the lowest energy that is counted, as in the 2s bands of N, O and F, is left out, so its count can be short.", "Energies are from the Fermi level, and states are counted down to −12 eV. A shell may have gaps between its marks, so its centre is a mean and needn't be a level. Weight in a distant band can pull a mark far out, and the centre too.", "Densities of states are of both spins, and are converged to about 5%, except beside narrow peaks and in dips. Those at the Fermi level are averaged over about 0.1 eV, so beside a steep edge they take in its tail.", "The rest of the states lies in shells that aren't named, such as most elements' outer s, or in no orbital, as between the atoms. Most metals' empty p shells aren't projected on, so their neighbours' counts and shares take in part of that weight.", "The d shell of Y is wide enough to take in part of the neighbours' states, so its weight in the filled states and at the Fermi level can be too high."], "structure": {"cell": {"a": 16.621, "b": 3.74, "c": 7.684, "beta": 104.85}, "sites": [["Y", "4i", 0.1691, 0, 0.1184], ["Y", "4i", 0.1779, 0, 0.5625], ["Y", "4i", 0.4846, 0, 0.7432], ["P", "2a", 0, 0, 0], ["N", "4i", 0.329, 0, 0.6614], ["S", "2c", 0, 0, 0.5], ["S", "4i", 0.3364, 0, 0.1686]], "relaxed_in": "r²SCAN", "starting_structure": "a calculated one from the Alexandria database"}, "values": {"filled_shells": {"Y 4d": {"electrons_per_atom": 1.8, "centre_eV": -3.55, "lower_mark_eV": -6.2, "upper_mark_eV": -0.4}, "P 3p": {"electrons_per_atom": 3.9, "centre_eV": -3.36, "lower_mark_eV": -4.9, "upper_mark_eV": -2.6}, "N 2p": {"electrons_per_atom": 4.2, "centre_eV": -3.77, "lower_mark_eV": -4.5, "upper_mark_eV": -3.3}, "S 3p": {"electrons_per_atom": 4.7, "centre_eV": -4.96, "lower_mark_eV": -6.0, "upper_mark_eV": -3.5}}, "states_at_the_fermi_level_per_eV_per_atom": 0.28, "mean_states_per_eV_per_atom_in_ranges_from_the_fermi_level": {"−1.5 to 0 eV": 0.17, "−0.3 to 0 eV": 0.3, "0 to 0.3 eV": 0.26, "0 to 1.5 eV": 0.36}, "shares_at_the_fermi_level_percent": {"Y 4d": 84, "S 3p": 6, "N 2p": 3, "P 3p": 2, "the rest": 5}, "states_at_the_fermi_level_per_eV_per_atom_of_its_element": {"Y 4d": 0.47, "P 3p": 0.078, "N 2p": 0.052, "S 3p": 0.065}}, "ground_state": {"method": "r²SCAN", "program": "our DFT code", "energy_above_hull_meV_per_atom": 65, "magnetic_order": "none"}, "notes_on_the_results": {"notes": ["Within 1.5 eV of the Fermi level the density of states, per eV and atom and averaged over about 0.1 eV, is highest (0.56) at +1.40 eV. Within 1.5 eV of the Fermi level it is lowest (0.019) at the lower end of that range."]}, "run_times": {"this_property": ["Our DFT code, r²SCAN single point with density of states (12 atoms, 500 k-points, 2,916-point k-mesh for the density of states): 79 s on 16 vCPUs (AMD EPYC)."]}}